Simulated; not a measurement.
{"subject": "Segregation of H as an interstitial, at charge -1, to the Σ3 (112)[1-10] symmetric tilt boundary of Si (diamond)", "series": ["Guests as interstitials at the Σ3 (112)[1-10] symmetric tilt boundary of Si (diamond), in which the guest or its charge changes", "H as an interstitial, at charge -1, at the grain boundaries of Si (diamond), in which the boundary changes"], "method": "Plane-wave PAW r²SCAN, at a cutoff of 510 eV, with no spin–orbit coupling, zero-point energy or entropy. The periodic cell has 224 sites and one guest for every 1.45 nm² of the boundary, 10.2 Å from its images. Its size is fixed, and its second boundary is 15.9 Å away. The learned potential PET-MAD proposed forms at the boundary from 104 starts, and another from 300 more. r²SCAN relaxed 28 of those forms, mostly the likeliest to be lowest, and then 6 distortions of its lowest. The perfect crystal, in a cell of 216 sites, was searched likewise. Throughout, the perfect crystal included, the guest is an added atom. It may prefer another sort of site, which isn't compared here. The boundary has more symmetry than the whole cell, so some of the forms that were relaxed may be near copies. Only the lowest of any that match is listed. A guest beside a vacancy wasn't tried, and a large one may lie lower there. Relaxations ran to 0.015 eV/Å, looser than the program's default, on 3 k-points with a Gaussian smearing of 0.01 eV. Each energy is a single point, with a search for lower electronic states, extrapolated to no smearing. The other cells' meshes are about as dense. The other methods are such single points on r²SCAN's lowest structures, scaled to their own volume of Si: HSE06 (480 eV, lengths × 0.999), DD-PBE0 (480 eV, lengths × 1.0024) and PBEsol (480 eV, lengths × 0.9978). DD-PBE0 is the dielectric-dependent hybrid, with 8.5% of exact exchange, from r²SCAN's ε∞ of the crystal. The hybrids' search is the program's lighter one, without its test of stability. The cell's charge is fixed, on a uniform background. No energy or level is corrected for its images, whose effect only partly cancels between sites, and the boundary has no space charge of its own. Levels are one-electron energies, averaged over the k-points and counted from the perfect crystal's valence edge in the same method. Up to four near the gap are listed, if they lie in it or have a fifth of their weight near the guest. Neighbours are an element's atoms up to 1.25 times as far as its nearest. A Bader charge is left out where the program warned that the basins are ill-defined. A segregation energy is a form's energy less that of the guest's lowest form in the perfect crystal, so a negative one means that the boundary binds it. For that, the perfect crystal's form was copied to places in the middle of a grain of the same cell and relaxed there, and their mean is the zero. The other methods take one copy, and are corrected by how far that lies from the mean in r²SCAN. Whether the guest would dissolve or precipitate isn't tested.", "known_errors": "In our tests on 11 cases in semiconductors, twice the area moved the lowest segregation energy by 0.02 eV on average (5% of the mean size, and at most 0.15 eV). Harder searches on other potentials found a form over 0.05 eV lower, in the bulk or at the boundary, in none of 20 random cases.", "lab_check": "Too few measurements could be compared to pass or fail our segregation energies in semiconductors. The mean error of r²SCAN was 0.62 eV for 3 enthalpies in polycrystalline Si (52% of their size, with all of ours too weakly bound). The median of three of our higher-energy boundaries stood for a polycrystal.", "clean_boundary": {"method": "r²SCAN", "crystal": "diamond", "sigma": 3, "disorientation_deg": 60.0, "energy_J_m2": 0.426, "excess_volume_A": 0.39, "work_of_separation_J_m2": 2.94, "roomiest_hole_radius_A": 3.09, "roomiest_hole_radius_in_the_bulk_A": 2.36, "repeat_in_coincidence_cells": 2, "found_by": "A search of 14,208 trials on interatomic potentials, ranked by the learned PET-MAD, varied the grains' slide, the boundary's number of atoms and its repeat, at the crystal's composition. r²SCAN relaxed the lowest candidates, and this is the lowest of those that ended soundly, or the simplest that ties with it.", "potential's_drop_across_each_grain_of_this_cell_V": 0.13}, "gap_of_the_perfect_crystal_eV": {"r²SCAN": 0.77, "HSE06": 1.14, "DD-PBE0": 0.99, "PBEsol": 0.47}, "in_the_perfect_crystal": [{"form": "interstitial", "r²SCAN": {"nearest_site_of_the_clean_cell_A": 2.02, "guest_to_neighbours_A": {"Si": [1.7]}, "guest_Voronoi_volume_A3": 13.9, "largest_move_of_the_host_A": 0.33, "guest_Bader_charge_e": -0.56, "levels": [{"eV": 0.11, "filling": 1.0, "share_on_the_guest": 0.16, "share_within_3.2_A": 0.4}]}}, {"form": "interstitial", "note": "An electron or hole lies mostly in the host's states.", "r²SCAN": {"nearest_site_of_the_clean_cell_A": 1.18, "guest_to_neighbours_A": {"Si": [1.62, 1.62]}, "guest_Voronoi_volume_A3": 18.7, "largest_move_of_the_host_A": 0.44, "cell_moment_muB": 0.77, "levels": [{"eV": 0.73, "filling": 1.0, "share_on_the_guest": 0.06, "share_within_3.2_A": 0.4}], "above_the_lowest_eV": 0.45}}], "in_a_grains_middle": [{"form": "interstitial", "r²SCAN": {"nearest_site_of_the_clean_cell_A": 2.03, "guest_to_neighbours_A": {"Si": [1.68]}, "guest_Voronoi_volume_A3": 13.8, "largest_move_of_the_host_A": 0.35, "guest_Bader_charge_e": -0.57, "levels": [{"eV": 0.24, "filling": 1.0, "share_on_the_guest": 0.18, "share_within_3.2_A": 0.43}], "copies_from_their_mean_eV": [-0.07, -0.01, 0.0, 0.02, 0.03, 0.03]}, "HSE06": {"levels": [{"eV": 0.32, "filling": 1.0, "share_on_the_guest": 0.18, "share_within_3.2_A": 0.44}]}}], "at_the_boundary": [{"form": "interstitial, 2.0 Å from the plane", "r²SCAN": {"nearest_site_of_the_clean_cell_A": 2.41, "guest_to_neighbours_A": {"Si": [1.53]}, "guest_Voronoi_volume_A3": 22.0, "largest_move_of_the_host_A": 0.89, "guest_Bader_charge_e": -0.69, "levels": [{"eV": 0.25, "filling": 1.0, "share_on_the_guest": 0.04, "share_within_3.2_A": 0.14}], "segregation_energy_eV": -0.75}, "HSE06": {"levels": [{"eV": 0.33, "filling": 1.0, "share_on_the_guest": 0.04, "share_within_3.2_A": 0.14}]}}, {"form": "interstitial, 1.6 Å from the plane", "r²SCAN": {"nearest_site_of_the_clean_cell_A": 2.44, "guest_to_neighbours_A": {"Si": [1.53]}, "guest_Voronoi_volume_A3": 21.3, "largest_move_of_the_host_A": 0.91, "guest_Bader_charge_e": -0.68, "levels": [{"eV": 0.29, "filling": 1.0, "share_on_the_guest": 0.04, "share_within_3.2_A": 0.14}], "segregation_energy_eV": -0.7}}, {"form": "interstitial, 0.3 Å from the plane", "r²SCAN": {"nearest_site_of_the_clean_cell_A": 2.15, "guest_to_neighbours_A": {"Si": [1.58]}, "guest_Voronoi_volume_A3": 24.2, "largest_move_of_the_host_A": 0.57, "guest_Bader_charge_e": -0.67, "levels": [{"eV": 0.27, "filling": 1.0, "share_on_the_guest": 0.1, "share_within_3.2_A": 0.33}], "segregation_energy_eV": -0.59}}, {"form": "interstitial, 2.9 Å from the plane", "r²SCAN": {"nearest_site_of_the_clean_cell_A": 2.05, "guest_to_neighbours_A": {"Si": [1.59]}, "guest_Voronoi_volume_A3": 20.9, "largest_move_of_the_host_A": 0.45, "guest_Bader_charge_e": -0.65, "levels": [{"eV": 0.22, "filling": 1.0, "share_on_the_guest": 0.12, "share_within_3.2_A": 0.35}], "segregation_energy_eV": -0.51}}, {"form": "interstitial, 2.0 Å from the plane", "r²SCAN": {"nearest_site_of_the_clean_cell_A": 1.15, "guest_to_neighbours_A": {"Si": [1.5]}, "guest_Voronoi_volume_A3": 20.0, "largest_move_of_the_host_A": 1.44, "guest_Bader_charge_e": -0.66, "levels": [{"eV": 0.33, "filling": 1.0, "share_on_the_guest": 0.04, "share_within_3.2_A": 0.57}], "segregation_energy_eV": -0.51}}], "lowest_form": {"segregation_energy_eV": {"r²SCAN": -0.75, "HSE06": -0.69, "DD-PBE0": -0.63, "PBEsol": -0.47}, "agreement": "The methods agree on the sign. In r²SCAN, HSE06, DD-PBE0 and PBEsol the boundary binds the guest. They span 0.28 eV, or 37% of the largest."}, "structure": {"about": "The lowest form at the boundary, relaxed in r²SCAN, in Å, from the guest outwards. The boundary is normal to z.", "cell": [[11.549, 9.43, 0.0], [-3.85, 9.43, 0.0], [0.0, 0.0, 31.896]], "atoms": "H 0.00 0.00 0.00; Si 1.53 0.06 -0.03; Si -2.80 0.07 -0.03; Si 1.82 -0.92 2.11; Si 1.76 -0.83 -2.23; Si 1.76 2.38 -0.25; Si -2.22 -0.91 2.08; Si -2.19 -0.83 -2.18; Si -2.19 2.37 -0.24; Si -0.20 -2.13 2.49; Si -0.21 3.00 -1.38; Si -0.23 -0.13 -3.34; Si -0.21 -3.98 -1.23; Si -0.21 2.21 -3.55; Si -0.21 -4.07 1.13; Si 1.73 -3.18 -2.27; Si -2.16 -3.19 -2.25; Si 2.43 0.73 3.72; Si 1.75 3.97 1.52; Si -2.82 0.73 3.71; Si -2.17 3.96 1.52; Si 4.84 0.06 0.00; Si 3.68 3.07 -1.42; Si 3.68 -2.32 2.46; Si 3.69 -0.11 -3.39; Si 1.79 3.03 3.67; Si -2.19 3.03 3.67; Si -5.28 0.06 -0.03; Si -4.04 -2.35 2.49; Si -4.04 -0.11 -3.44; Si -0.21 5.23 1.11; Si -0.22 5.34 -1.23; Si 3.65 2.23 -3.56; Si -0.21 -3.10 4.69; Si -0.24 -0.90 -5.59; Si 1.71 3.05 -4.60; Si -4.05 2.24 -3.58; Si -4.05 -4.13 -1.22; Si -2.12 3.06 -4.62; Si 5.52 -0.88 2.04; Si -4.05 -4.23 1.12; Si 5.54 -0.82 -2.10; Si 5.55 2.29 -0.21; Si -0.20 3.78 4.72; Si -2.08 -5.48 1.52; Si 1.81 -0.06 5.87; Si 4.89 0.72 3.70; Si -2.20 -0.07 5.86; Si 1.72 -4.01 -4.51; Si -5.87 -0.91 2.08; Si -5.90 -0.85 -2.19; Si -2.14 -4.01 -4.49; Si -0.20 -6.31 -1.45; Si -5.28 0.72 3.72; Si -0.21 -3.25 -5.62; Si 1.75 -2.42 5.81; Si 3.65 5.34 1.12; Si 3.64 5.40 -1.23; Si -2.16 -2.42 5.82; Si 3.65 -3.25 4.66; Si 3.67 -0.89 -5.62; Si 1.70 6.25 -2.24; Si 1.71 -0.11 -6.66; Si -0.20 0.71 6.89; Si 5.53 3.93 1.51; Si -4.05 -3.27 4.69; Si -4.03 -0.89 -5.66; Si -2.12 -0.09 -6.80; Si -5.95 -3.22 -2.25; Si 3.66 3.96 4.77; Si 1.71 5.42 -4.48; Si -0.20 -5.47 4.78; Si 5.51 3.02 3.67; Si 1.72 2.25 -6.80; Si -2.05 -7.08 -0.24; Si 3.65 -3.24 -5.63; Si -2.12 2.27 -6.83; Si -0.20 3.07 6.97; Si -4.05 -3.25 -5.63; Si -2.06 -6.41 3.67; Si -4.04 -6.49 -1.35; Si 5.59 3.05 -4.60; Si 3.67 0.74 7.07; Si 5.50 -0.07 5.85; Si -2.14 -6.38 -4.61; Si -4.03 0.74 7.08; Si 7.49 -0.14 -3.30; Si -5.89 -0.07 5.88; Si -4.05 -5.67 4.73; Si 3.65 3.11 6.98; Si -5.97 -4.01 -4.50; Si -0.20 3.05 -7.92; Si 3.66 7.30 2.46; Si -5.94 -2.42 5.83; Si 3.66 6.34 4.67; Si 5.58 -0.10 -6.76; Si 1.73 -3.20 8.03; Si -0.22 -4.03 -7.85; Si -2.13 -3.21 8.03; Si -6.00 -0.11 -6.67; Si -4.05 -7.24 -3.53; Si 1.71 -0.91 -8.86; Si 5.58 2.26 -6.81; Si 3.64 6.18 -5.61; Si 1.72 3.87 8.08; Si -0.22 -0.06 9.16; Si 3.64 3.04 -7.90; Si -2.11 3.88 8.10; Si 1.70 7.01 5.80; Si -2.13 -0.87 -9.06; Si -0.19 -6.32 6.99; Si -0.21 -2.43 9.12; Si -0.19 5.40 -7.85; Si 1.72 -3.28 -8.95; Si -4.05 -4.03 -7.86; Si -2.13 -3.23 -8.97; Si 3.67 -0.05 9.28; Si -2.13 -5.56 8.09; Si -0.12 -0.10 -10.08; Si -4.03 -0.05 9.28; Si -2.14 -7.18 -6.81; Si 3.66 -2.41 9.13; Si -0.21 -6.39 -7.91; Si 3.64 5.39 -7.84; Si -4.05 -6.37 6.97; Si -4.04 -2.41 9.14; Si 1.72 6.22 8.01; Si -0.17 2.26 -10.13; Si 1.70 0.73 10.29; Si -5.97 -3.20 8.04; Si 5.58 3.87 8.10; Si -2.10 0.75 10.39; Si 5.58 -0.87 -9.03; Si 3.57 -0.10 -10.06; Si -5.99 -0.91 -8.87; Si 3.63 8.53 -5.56; Si 1.72 3.09 10.30; Si -4.14 -0.10 -10.08; Si -4.05 -6.39 -7.92; Si 3.62 2.26 -10.12; Si -2.12 3.10 10.33; Si 1.72 6.20 -8.97; Si -4.08 2.26 -10.13; Si -5.98 -3.28 -8.96; Si -0.21 -3.21 11.33; Si 1.73 3.10 -11.26; Si 5.60 0.75 10.39; Si 7.48 -0.07 9.16; Si -4.06 -8.72 6.90; Si -2.13 2.91 -11.28; Si -6.00 0.73 10.29; Si 1.72 -4.13 -11.17; Si 3.64 7.00 9.12; Si -2.13 -3.93 -11.21; Si -0.19 3.86 11.45; Si 5.58 3.10 10.33; Si 0.50 -0.89 -12.23; Si -2.13 -6.34 10.31; Si 3.67 -3.21 11.34; Si -4.04 -3.21 11.34; Si 2.96 -0.89 -12.22; Si 1.72 5.50 -11.21; Si 3.64 3.85 11.44; Si 7.57 -0.10 -10.08; Si 1.71 -0.05 12.50; Si -0.13 -3.19 -12.27; Si 1.72 -2.40 12.36; Si -0.21 -5.58 11.44; Si -2.12 -2.36 12.41; Si -2.11 -0.02 12.65; Si 5.57 2.91 -11.28; Si -4.03 -7.17 -10.13; Si -2.13 -6.33 -11.26; Si -4.75 -0.89 -12.23; Si 3.58 -3.19 -12.27; Si -5.98 -4.14 -11.17; Si -4.12 -3.19 -12.27; Si -4.04 -5.58 11.45; Si 3.63 6.22 11.33; Si 1.73 2.19 -13.45; Si -0.13 0.68 13.78; Si -2.13 1.95 -13.51; Si 5.58 -0.02 12.65; Si -5.99 -0.05 12.50; Si -0.09 0.74 -13.86; Si -5.98 -2.40 12.36; Si -0.17 3.05 13.69; Si -7.21 -0.89 -12.23; Si 3.57 0.68 13.75; Si 3.71 6.24 -12.27; Si 3.54 0.73 -13.87; Si -4.13 0.68 13.75; Si 1.73 7.07 12.41; Si 3.62 3.05 13.68; Si -4.16 0.73 -13.87; Si 5.57 1.95 -13.51; Si 1.72 -3.28 14.49; Si -0.15 -4.12 -14.42; Si -2.12 -3.09 14.59; Si -0.23 -6.38 13.68; Si -2.13 3.83 14.71; Si 1.73 3.98 14.73; Si -0.25 5.31 -14.42; Si -2.12 -7.24 -13.46; Si 1.72 4.06 -14.83; Si -2.13 3.91 -14.83; Si -4.10 -4.12 -14.42; Si -4.02 -6.38 13.69; Si 3.69 5.31 -14.42; Si -2.12 -5.45 14.73; Si -2.13 -5.36 -14.83; Si -0.12 -2.52 15.72; Si 0.49 -0.23 15.93; Si 1.73 6.34 14.59; Si -5.98 -3.28 14.49; Si 5.57 3.83 14.71; Si 2.96 -0.23 15.92; Si 3.57 -2.52 15.72; Si 5.57 3.91 -14.84; Si -4.13 -2.52 15.71; Si -4.74 -0.23 15.91; Si -3.98 -8.75 13.78; Si -3.94 -8.69 -13.87; Si -7.21 -0.23 15.92; Si 3.73 6.91 15.72"}, "run_times": ["relaxations with the learned potential PET-MAD, which propose the guest's sites, 2 runs (216 to 224 atoms): 277 to 297 s each on 16 vCPUs (AMD EPYC, Intel Xeon).", "r²SCAN relaxation, 15 runs (216 to 217 atoms): 120 to 405 s each on 8 vCPUs (AMD EPYC).", "drawing starts for a learned potential, 2 runs (216 to 224 atoms): 4 to 13 s each on 4 vCPUs (AMD EPYC).", "relaxations with a learned potential, and not DFT, 2 runs (217 to 225 atoms): 8 to 34 s each on one shared H100.", "r²SCAN single point, with a search for lower electronic states, in the DFT code, 8 runs (216 to 225 atoms): 274 to 491 s each on 16 vCPUs (AMD EPYC, Intel Xeon).", "r²SCAN single point, with a search for lower electronic states, in the DFT code, 2 runs (217 atoms): 20 to 33 s each on one H200.", "r²SCAN relaxation, 38 runs (224 to 225 atoms): 83 to 618 s each on 16 vCPUs (AMD EPYC, AMD EPYC 9755, Intel Xeon, Intel Xeon 6975P-C).", "r²SCAN band edges of the perfect crystal (2 atoms): 3 s on 16 vCPUs (AMD EPYC).", "HSE06 stresses of the perfect crystal, for its lattice, in the DFT code (2 atoms): 7 s on 16 vCPUs (AMD EPYC).", "HSE06 single point, with a search for lower electronic states, in the DFT code, 3 runs (224 to 225 atoms): 44 to 50 s each on one H100.", "HSE06 band edges of the perfect crystal (2 atoms): 5 s on 16 vCPUs (AMD EPYC).", "r²SCAN electronic permittivity of the perfect crystal (2 atoms): 3 s on 16 vCPUs (AMD EPYC).", "DD-PBE0 stresses of the perfect crystal, for its lattice, in the DFT code (2 atoms): 12 s on 16 vCPUs (AMD EPYC).", "DD-PBE0 single point, with a search for lower electronic states, in the DFT code, 3 runs (224 to 225 atoms): 51 to 54 s each on one H100.", "DD-PBE0 band edges of the perfect crystal (2 atoms): 6 s on 16 vCPUs (AMD EPYC).", "PBEsol stresses of the perfect crystal, for its lattice, in the DFT code (2 atoms): 3 s on 16 vCPUs (AMD EPYC).", "PBEsol single point, with a search for lower electronic states, in the DFT code (225 atoms): 191 s on 16 vCPUs (AMD EPYC).", "PBEsol single point, with a search for lower electronic states, in the DFT code, 2 runs (224 to 225 atoms): 14 s each on one H100.", "PBEsol band edges of the perfect crystal (2 atoms): 3 s on 16 vCPUs (AMD EPYC).", "r²SCAN relaxation, 28 runs (224 to 225 atoms): 10 to 24 s each on one H100.", "r²SCAN single point, with a search for lower electronic states, in the DFT code, 6 runs (225 atoms): 19 to 21 s each on one H100."]}